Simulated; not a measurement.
{"fragment": "Ru(chd)(CO)3", "formula": "RuC9H8O3", "covered_by": "Ru*, 36 in the cell, or 22.3 a nm²", "abbreviations": {"chd": "1,3-cyclohexadiene, C6H8"}, "face": "RuAl(100)", "about": "Part of a network of reactions for the thermal atomic layer deposition of RuAl on itself. The slab was cut from the crystal at rev-vdW-DF2's lattice (a = 2.993 Å), and is 8.8 Å thick, with its lowest 57% of atoms held and Al outermost. In rev-vdW-DF2 it had the lowest surface energy of 8 endings of 5 low-index faces that aren't polar, each in its smallest cell, at chemical potentials midway between those of the film's equilibria with its two neighbouring solids. In rev-vdW-DF2's tests of this slab with Cl, CO and an adatom, a finer k-mesh than the energies' moved an energy of adsorption by up to 0.02 eV (0.9%), a wider cell (where the site was the same) by 0.02 eV (0.9%), and more held layers by 0.02 eV (1.2%), where the percentages are of those energies' mean size.", "method": "Plane-wave PAW DFT in our DFT code. rev-vdW-DF2 made the structures and vibrations, from starts that learned potentials proposed, and r²SCAN+rVV10, optB88-vdW and RPBE are single points on those structures. optB88-vdW is close kin to rev-vdW-DF2, so their agreement shows little. RPBE has no dispersion, so it binds large fragments too weakly, to the slab and to each other. A star marks what is adsorbed. Energies are electronic, with no zero-point energy unless they say so. PET-MAD ran with D3 dispersion. The slab is Al72Ru54, with its lowest 72 atoms held, in a cell of 1.61 nm² by 30 Å, with a dipole correction. Its k-mesh is 2×2 shifted for structures and 3×3 for energies, which are extrapolated from a Gaussian smearing of 0.2 eV. Each energy had a search for lower electronic states. rev-vdW-DF2's also tested for a magnet, and the other methods have spin only where it found one. In a bond or a structure the slab's atoms are marked (s) and the layer's (l), and z is from the slab's highest atom under the layer alone. Atoms count as bonded within 1.22 times the sum of their covalent radii plus 0.1 Å, and hollows of different stacking aren't told apart. Wavenumbers are with the slab held still, so by the reduced mass the stretch of a bond to one of its atoms is too low, by up to about half where that atom is much the lighter. The layer is held still too, so the stretch of a heavy atom's bond to one of its light atoms can be several times too low. The layer serves as the surface. Its atoms stay near their places in the lowest arrangement found in which all touch the slab, and none of the slab's moves by over about 1.8 Å. Each energy is taken against that layer alone. Whatever the equation names is added to the whole layer. Whether such a layer would form, or last at a process's temperature, isn't tested here.", "the_layer_alone_in_rev-vdW-DF2": {"copies_by_their_bonds": {"Ru to 4 Al and 1 Ru": 18, "Ru to 1 Al": 10, "no bond to the slab": 8}, "contacts_of_bonding_length_between_copies": {"Ru–Ru": 124}}, "known_errors": ["Against 9 binding energies of H, O and small molecules on Ru, Rh and Ir, derived from measurements, the mean absolute error was 0.33 eV (29% of the mean size) in rev-vdW-DF2, 0.49 (43%) in r²SCAN+rVV10, 0.33 (29%) in optB88-vdW and 0.29 (25%) in RPBE. In rev-vdW-DF2, all of them were too strong. RPBE's error is mostly that of NH₃ and two alkanes, which it binds too weakly or not at all. In rev-vdW-DF2, 7 differences between them of over 0.2 eV (0.61 on average) were 25% off, and 100% had the right sign. So rev-vdW-DF2 missed our pass mark (0.2 eV and 25%, with differences under 50% off and 85% right in sign). Trends between faces are barely tested. No measured case had a halogen, a precursor or a large ligand, or was on Mo or a compound.", "In all 26 whole reactions that were checked against tabulated enthalpies (of metal halides, carbonyls and RuO₄), all four methods put the way from the gaseous precursor to the film too far uphill, by a mean 1.6 to 1.9 eV a molecule (47% to 57% of the mean size). Their spread doesn't show this error, and how it's shared among the steps is unknown.", "That check is of clean faces. Among spectators only two values were checked, water's binding among O on Ru and CO's barrier to burning among O on Rh (with 0.44 of a layer, against the measured 0.5), and the mean absolute error was 0.18 eV (20% of the mean size) in rev-vdW-DF2, 0.33 (37%) in r²SCAN+rVV10, 0.18 (21%) in optB88-vdW and 0.27 (30%) in RPBE. These are too few for a pass.", "A lower arrangement may exist. A fragment that is no step's reactant has seldom had such a start.", "Of 161 random states and tops on covered faces, a search twice as long from another seed found one lower by over 0.1 eV for 29 (18%), by 1.12 eV at most, and only a higher one for 25. It found one for 1 of the 2 that had none.", "In 14 random cases with no spin in the narrower cells, VASP's r²SCAN+rVV10 gave the saddles' heights over their two ends within 0.008 eV of this program's on average (1.0% of their mean size), and 0.04 eV at worst."], "search": "The learned potential PET-MAD relaxed 112 starts, and then 96 changes to the lowest. The starts brought the free molecule down onto the layer, and as that could bond its centre to the surface, 24 more were docked. Another learned potential relaxed the lowest again, with more starts. DFT relaxed 4 of the proposed structures.", "reaction": "Ru(chd)(CO)3(g) → Ru(chd)(CO)3*", "its_energy_eV": {"covered": {"rev-vdW-DF2": -5.42, "r²SCAN+rVV10": -5.44, "optB88-vdW": -5.12, "RPBE": -2.42, "range": "3.02 eV, 66% of their mean size (0.32 eV without RPBE)", "signs": "agree"}, "clean": {"rev-vdW-DF2": -1.51, "r²SCAN+rVV10": -1.51, "optB88-vdW": -1.68, "RPBE": 0.05}}, "rise_from_the_clean_face_eV": {"rev-vdW-DF2": -3.91, "r²SCAN+rVV10": -3.93, "optB88-vdW": -3.44, "RPBE": -2.48, "range": "1.45 eV, 42% of their mean size (0.49 eV without RPBE)", "signs": "agree"}, "in_rev-vdW-DF2": {"bonded": "Ru to 5 Ru; C to 1 Ru (×4); H to 1 Ru; C to 3 Ru; O to 1 Ru", "bonded_on_the_clean_face": "Ru to 1 Al; C to 1 Al; O to 1 Al (×2)", "bonds_to_the_slab_Å": {"Ru1–Ru(l)": [2.65, 2.65, 2.68, 2.8, 2.83], "C2–Ru(l)": [2.15], "C4–Ru(l)": [2.18], "H10–Ru(l)": [1.8], "C14–Ru(l)": [2.13], "C16–Ru(l)": [2.13, 2.15, 2.17], "O17–Ru(l)": [2.26], "C18–Ru(l)": [1.97]}, "own_bonds_Å": {"C2–C4": 1.48, "Ru1–C6": 2.26, "C4–C6": 1.48, "C6–C8": 1.52, "C8–H10": 1.19, "C8–C11": 1.52, "C2–C14": 1.49, "C11–C14": 1.52, "Ru1–C16": 2.18, "C16–O17": 1.32, "Ru1–C18": 2.17, "C18–O19": 1.18, "Ru1–C20": 1.88, "C20–O21": 1.16}, "bader_charge_e": -1.33, "bader_charges_e": {"Ru1": 0.46, "C2": -0.14, "C4": -0.12, "C6": -0.1, "C8": -0.01, "C11": 0.05, "C14": -0.15, "C16": 0.16, "O17": -1.05, "C18": 0.71, "O19": -1.1, "C20": 0.93, "O21": -1.1}, "work_function_eV": {"the_layer_alone": 5.03, "with_it": 4.88}, "moment_of_the_cell_μB": {"the_layer_alone": 4.89, "with_it": 2.25}, "wavenumbers_cm-1": "54 63 77 104 122 129 140 149 156 185 194 222 255 268 293 321 374 408 419 427 440 454 463 471 473 500 505 532 552 672 764 772 817 844 876 891 927 961 994 1041 1055 1088 1123 1131 1155 1189 1256 1290 1300 1305 1329 1405 1489 1779 1963 2037 2860 2876 2935 2945 2959 2973 2993", "structure_Å": "Ru1 0.00 0.00 4.33; C2 -2.74 3.27 5.05; H3 -2.74 4.26 5.54; C4 -1.47 2.52 5.22; H5 -0.67 3.12 5.67; C6 -1.45 1.11 5.67; H7 -0.91 0.99 6.62; C8 -2.78 0.38 5.72; H9 -2.69 -0.45 6.44; H10 -3.19 -0.30 4.83; C11 -3.96 1.29 6.06; H12 -3.83 1.64 7.10; H13 -4.90 0.71 6.02; C14 -4.01 2.50 5.14; H15 -4.87 3.15 5.38; C16 1.22 1.66 3.60; O17 2.01 2.50 4.23; C18 -0.67 -1.92 5.07; O19 -0.91 -2.37 6.14; C20 1.19 -0.16 5.77; O21 1.93 -0.25 6.66; Ru(l) -0.57 -0.01 1.59; Ru(l) -0.78 2.25 3.17; Ru(l) 1.99 -0.05 2.53; Ru(l) -0.68 -2.26 3.12; Ru(l) -2.59 0.02 3.17; Ru(l) -2.68 4.07 3.05; Ru(l) -4.49 2.02 3.11; Ru(l) 1.31 2.30 1.53; Ru(l) 1.24 4.35 3.19"}, "notes": ["Ru(chd)(CO)3* is bound differently on the clean face (Ru to 1 Al; C to 1 Al; O to 1 Al (×2)), so the two faces' values are of unlike states."], "doubts": ["Some of these results are doubtful; see the notes after them."], "notes_on_the_results": {"doubts": ["Ru(chd)(CO)3* moves distant atoms of the slab or the layer by up to 0.57 Å, so its energy may include a change of the face itself.", "Ru(chd)(CO)3* has a moment in r²SCAN+rVV10 and RPBE that differs from rev-vdW-DF2's by over 2 μB, so that energy may include the slab's own magnetism.", "Ru(chd)(CO)3* has a ring that lies on the surface, and holds its Ru by only one carbon, so it's well on the way to splitting.", "On PET-MAD 23 of 112 starts of Ru(chd)(CO)3* broke up, so it may split as it lands. Its state is only the lowest that stayed whole.", "The layer alone has a moment in r²SCAN+rVV10 and RPBE that differs from rev-vdW-DF2's by over 2 μB, so that energy may include the slab's own magnetism."]}, "run_times": ["a search for a fragment's layers with the learned potential PET-MAD (164 atoms): 3,886 s on 16 vCPUs (AMD EPYC).", "anneals by molecular dynamics, and relaxations with a learned potential, and not DFT (162 atoms): 92 s on one shared H100.", "relaxations with a learned potential, and not DFT, 2 runs (162 to 183 atoms): 1 to 47 s each on one shared H100.", "rev-vdW-DF2 relaxation of a slab in our DFT code, 8 runs (162 to 183 atoms): 942 to 5,067 s each on 16 vCPUs (AMD EPYC, Intel Xeon).", "rev-vdW-DF2 single point on a slab in our DFT code, with a search for lower electronic states, 4 runs (162 to 183 atoms): 1,085 to 6,547 s each on 32 vCPUs (AMD EPYC, Intel Xeon).", "a search for a fragment's poses with the learned potential PET-MAD (183 atoms): 2,666 s on 16 vCPUs (Intel Xeon).", "r²SCAN+rVV10 single point on a slab in our DFT code, with a search for lower electronic states, 2 runs (162 to 183 atoms): 793 to 2,103 s each on 32 vCPUs (AMD EPYC, Intel Xeon).", "optB88-vdW single point on a slab in our DFT code, with a search for lower electronic states, 2 runs (162 to 183 atoms): 394 to 536 s each on 32 vCPUs (AMD EPYC, Intel Xeon).", "RPBE single point on a slab in our DFT code, with a search for lower electronic states, 2 runs (162 to 183 atoms): 288 to 1,892 s each on 32 vCPUs (AMD EPYC).", "rev-vdW-DF2 single point on a slab in our DFT code, with a search for lower electronic states (162 atoms): 804 s on 16 vCPUs (Intel Xeon).", "rev-vdW-DF2 force constants of an adsorbate by finite differences in our DFT code, 4 runs (183 atoms): 2,838 to 9,719 s each on 16 vCPUs (AMD EPYC, Intel Xeon)."]}